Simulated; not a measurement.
{"formula": "ScFeRh2", "space_group": "Fm-3m", "property": "Bader charges", "method": {"name": "r²SCAN, with Bader's analysis of the density", "program": "our DFT code", "known_error": "In our tests on over 100 crystals, our DFT code's and VASP's mean charges of an element differed by 0.01 e in the median, and by about 0.3 e at most, in perchlorates, where our DFT code's match a calculation with all the electrons."}, "notes": ["A Bader charge is not an oxidation state: in a salt it's usually smaller, and in an alloy it also counts how the atoms share the space.", "Our own script averages the atoms' charges, and gives any maximum of the density on a bond between two like atoms of a non-metal or metalloid to those atoms.", "Electrons between the atoms, as in an electride, count as an atom's unless the density has a maximum there.", "The remaining notes are on the crystal's structure and ground state.", "r²SCAN puts the magnetic metals Cr, Fe and Co too low in energy beside many of their compounds, so one that has been made can seem unstable, most of all where that element is among its competing phases.", "r²SCAN can give a metal moments that are too large, or that the real one lacks, and can choose the wrong order."], "structure": {"cell": {"a": 6.194}, "sites": [["Sc", "4a", 0, 0, 0], ["Fe", "4b", 0.5, 0.5, 0.5], ["Rh", "8c", 0.25, 0.25, 0.25]], "relaxed_in": "r²SCAN", "starting_structure": "a calculated one from the Alexandria database"}, "values": {"mean_charges_e": {"Sc": 1.59, "Fe": 0.52, "Rh": -1.05}, "mean_basin_volumes_Å3": {"Sc": 9.3, "Fe": 11.9, "Rh": 19.1}}, "ground_state": {"method": "r²SCAN", "program": "our DFT code", "energy_above_hull_meV_per_atom": 41, "magnetic_order": "ferromagnetic"}, "run_times": {"this_property": ["Our DFT code, r²SCAN single point with Bader charges (4 atoms, 15×15×15 k-mesh, spin-polarised): 29 s on 4 vCPUs (AMD EPYC)."]}}